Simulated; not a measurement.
{"formula": "Ni2Ge", "space_group": "Pnma", "property": "surface energy and work function", "of": {"face": "(0 0 1)", "termination": "Ni, with Ge at 0.67 Å beneath it as cut"}, "method": {"name": "r²SCAN on a slab", "program": "dft", "known_error": "In our r²SCAN tests, work functions were 0.2 eV too low on average and up to 0.7 (37 faces of 16 crystals), and five elements' mean surface energies within 21% of measurement; compounds' are untested."}, "notes": ["The slab has no spin, so any moment that Ni would take up at the face is left out.", "The surface stress is rough: in our test on one face of a metal, it went from 0.8 to 1.9 N/m with the mesh and the thickness.", "The cut breaks 41.4 Ni–Ni (2.62 to 2.75 Å) and 31.1 Ni–Ge (2.35 to 2.61 Å) bonds per nm², for the two new faces together.", "The slab is bare and stoichiometric. A learned potential (PET-OMat) chose its cut and starting positions, from which r²SCAN relaxed it. A reconstruction may have been missed, and no other thickness was tried."], "values": {"surface_energy_J_per_m2": 1.81, "work_function_eV": 4.67, "tensile_surface_stress_averaged_over_directions_N_per_m": 2.5, "outer_atoms_move_out_from_slab_middle_A": {"Ni": -0.24}}, "structure": {"cell": {"a": 5.096, "b": 3.788, "c": 7.183}, "sites": [["Ni", "4c", 0.0437, 0.25, 0.2072], ["Ni", "4c", 0.171, 0.25, 0.5604], ["Ge", "4c", 0.2124, 0.25, 0.8867]], "relaxed_in": "r²SCAN", "starting_structure": "a calculated one from the Materials Project", "slab": {"atoms": 24, "thickness_A": 14.4, "surface_cell": {"a": 3.79, "b": 5.1, "gamma": 90.0}}}, "ground_state": {"method": "r²SCAN", "program": "dft", "energy_above_hull_meV_per_atom": 3, "magnetic_order": "none"}, "notes_on_the_results": {"notes": ["Another cut of this face gives 1.78 J/m²."]}, "run_times": {"this_property": ["The learned potential PET-OMat, first guess at the structure, which DFT may not use (12 atoms): 7 s on 4 vCPUs (Intel Xeon).", "The learned potential PET-OMat, screening and relaxations of candidate slabs, 3 runs (at most 112 atoms): from 54 s (1 face) to 4.3 min (14 faces) on 16 vCPUs (AMD EPYC), summing to 6.5 min.", "r²SCAN relaxation in a fixed cell, 4 runs (cell with vacuum): from 26 s (24 atoms, 80 k-points, 4 steps) to 64 s (36 atoms, 60 k-points, 5 steps) on 16 vCPUs (AMD EPYC), summing to 3.3 min.", "r²SCAN single point, 7 runs: from 23 s (12 atoms, 1,560 k-points) to 65 s (24 atoms, 165 k-points, cell with vacuum) on 16 vCPUs (AMD EPYC), summing to 4.8 min.", "Together these used 3.9 vCPU-hours.", "These runs were for 4 cuts of its faces together."]}}